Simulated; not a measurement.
{"formula": "LaMn4S8", "space_group": "R-3m", "property": "magnetic ground state among collinear orders", "method": {"name": "r²SCAN", "program": "dft", "known_error": "On metals of V to Ni other than oxides and halides in our tests, it told rightly whether a magnet has a net moment or is an antiferromagnet in 82 of 96, made strong magnets' net moments 14% too large on average, and gave moments to 13 of 22 that have no magnetic order. Its competing phases and elements may have used any of our builds. Put on one zero, their energies agreed within 0.13 meV per atom in nine of ten, but about one magnetic run in fifty ended in another state."}, "notes": ["The moments are spins alone, and a site's is that within a sphere whose radius is about 0.4 of its atom's shortest bond.", "A label such as Mn1 counts that element's sites, in the structure's order.", "The polarisation is averaged over about 0.1 eV.", "Moments that are too large can reverse the polarisation's sign, as they do in iron.", "In our tests r²SCAN made most magnetic metals' net moments too large, a few by over half. A weak moment can be several times too large, and even a large one may not be real.", "Without a U, r²SCAN can turn an insulating sulfide or selenide with moments into a metal, as r²SCAN did GaV₄S₈ in our tests, though most such metals had no gap in HSE06 either."], "caution": "Some of these results are doubtful; see the notes after them.", "values": {"magnetic_order": "ferrimagnetic", "kind_of_order_is_decided_in_this_method": false, "net_moment_μB_per_formula_unit": 5.09, "magnetisation_T": 0.2, "site_moments_μB": {"La": -0.03, "Mn1": -4.13, "Mn2": 3.33, "S1": -0.11, "S2": -0.11}, "spin_polarisation_at_fermi_level_percent": 81, "list_of_orders": [{"order": "the ground state's order (spins opposed in all of the Mn1–Mn2 pairs at 3.52 Å and all at 7.14 Å)", "energy_meV_per_magnetic_atom": -16.6}, {"order": "spins opposed in all of the Mn1–Mn2 pairs at 3.52 Å and none at 7.14 Å", "energy_meV_per_magnetic_atom": -12.3}, {"order": "spins opposed in 2/3 of the Mn1–Mn2 pairs at 3.52 Å and 2/3 at 7.14 Å", "energy_meV_per_magnetic_atom": -3.4}, {"order": "parallel spins", "energy_meV_per_magnetic_atom": 0}]}, "structure": {"cell": {"a": 7.027, "c": 20.413}, "sites": [["La", "3a", 0, 0, 0], ["Mn", "3b", 0, 0, 0.5], ["Mn", "9d", 0.5, 0, 0.5], ["S", "6c", 0, 0, 0.2303], ["S", "18h", 0.1623, 0.8377, 0.1016]], "relaxed_in": "r²SCAN", "starting_structure": "a calculated one from the Alexandria database"}, "ground_state": {"method": "r²SCAN", "program": "dft", "energy_above_hull_meV_per_atom": 85}, "notes_on_the_results": {"notes": ["By their coarse meshes of k-points, the list's energies can be several meV off.", "The magnetic order is undecided, since the lowest states are too close to rank with confidence. One of them has a net moment of 2.3 μB per formula unit, and the values are for another. Spins are opposed in all of the Mn1–Mn2 pairs at 3.51 Å and in none of the Mn2–Mn2 pairs at 3.51 Å.", "This is the lowest state found from eight collinear starts. The list's distances and energies, per Mn, are from rougher runs with fewer k-points, on the structure relaxed from parallel spins. With the two compared states relaxed and with the full k-points, this state lies 20 meV per Mn below parallel spins. The list leaves out further states, from +4.3 up.", "The Mn ions lie on a symmetry axis and, by a rough count from the net moment, may have their d level partly filled, and no run started from a Jahn–Teller distortion that alternates from ion to ion. So r²SCAN could have missed a gap that needs such a distortion, or an order of the orbitals or charges.", "It isn't a half-metal: the minority spin has a gap of 0.25 eV, but the Fermi level lies 0.12 eV below it."]}}